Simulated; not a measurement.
{"formula": "Pd14PtAg", "space_group": "Amm2", "property": "relaxed structure and formation energy", "method": {"name": "r²SCAN", "program": "dft", "known_error": "On alloys and other crystals with few anions or none in our tests, it missed measured formation enthalpies by 0.05 eV per atom and volumes by 1.5% on average. Its competing phases and elements may have used any of our builds. Put on one zero, their energies agreed within 0.13 meV per atom in nine of ten, but about one magnetic run in fifty ended in another state."}, "notes": ["A learned potential took the relaxation's first steps, and DFT finished it. No distortion of lower symmetry was looked for, except any that an order of spins or orbitals brings, so the crystal may be unstable against one.", "The values with spin–orbit coupling rest on a further run, with no atom moved and the spins started along c. All the others leave it out.", "The hull is built from a list of measured and predicted phases of these elements, in the same method. Most of those were relaxed by a learned potential and then loosely by DFT, which in a few left the potential's cell as it was.", "In our tests the cohesive energies of 22 transition metals missed by 0.4 eV per atom on average, and a compound carries its elements' errors in proportion.", "The states at the Fermi level are averaged over about 0.1 eV.", "A label such as Pd1 counts that element's sites, in the structure's order.", "The formation energy is relative to fcc Pd (ferromagnetic in r²SCAN, unlike the real metal; the moments lower that metal by about 10 meV per Pd atom), fcc Pt and fcc Ag.", "Our list of phases has no other structure of this formula, so none was compared.", "The magnetic orders were compared without spin–orbit coupling, which is strong on Pt, and can change which is lowest."], "caution": "Some of these results are doubtful; see the notes after them.", "structure": {"cell": {"a": 9.114, "b": 5.546, "c": 9.582}, "sites": [["Pd", "2a", 0, 0, 0], ["Pd", "2a", 0, 0, 0.5005], ["Pd", "4c", 0.2473, 0, 0.1666], ["Pd", "4c", 0.2511, 0, 0.6673], ["Pd", "4d", 0, 0.2502, 0.2501], ["Pd", "4e", 0.5, 0.2492, 0.0838], ["Pd", "8f", 0.2493, 0.2488, 0.9171], ["Pt", "2b", 0.5, 0, 0.8332], ["Ag", "2b", 0.5, 0, 0.3337]], "relaxed_in": "r²SCAN", "before_relaxation": {"source": "a calculated one from the Alexandria database", "space_group": "Amm2", "cell": {"a": 9.222, "b": 5.603, "c": 9.637}, "sites": [["Pd", "2a", 0, 0, 0], ["Pd", "2a", 0, 0, 0.5002], ["Pd", "4c", 0.2477, 0, 0.168], ["Pd", "4c", 0.2507, 0, 0.6687], ["Pd", "4d", 0, 0.25, 0.2501], ["Pd", "4e", 0.5, 0.2491, 0.0872], ["Pd", "8f", 0.2493, 0.2486, 0.9186], ["Pt", "2b", 0.5, 0, 0.8366], ["Ag", "2b", 0.5, 0, 0.3371]]}}, "values": {"formation_energy_eV_per_atom": 0.007, "energy_above_hull_meV_per_atom": 25, "cohesive_energy_eV_per_atom": 4.11, "band_gap_eV": 0.0, "states_at_fermi_level_per_eV_per_atom": 1.22, "unenhanced_sommerfeld_coefficient_mJ_per_K2_per_mol_of_atoms": 2.87, "density_g_per_cm3": 12.29, "volume_Å3_per_atom": 15.14, "magnetic_order": "ferromagnetic", "kind_of_order_is_decided_in_this_method": true, "net_moment_μB_per_formula_unit": 5.8, "formation_energy_with_spin_orbit_eV_per_atom": 0.006, "band_gap_with_spin_orbit_eV": 0.0, "states_at_fermi_level_with_spin_orbit_per_eV_per_atom": 1.29, "dimensions_of_bonding": 3, "is_polar": true, "nearest_neighbours_Å": {"Pd–Ag": 2.76, "Pd–Pd": 2.76, "Pd–Pt": 2.77}, "neighbours": {"Pd1, Pd2 and Pd5": "12 Pd at 2.76 to 2.79 Å [anticuboctahedron]", "Pd3": "11 Pd at 2.76 to 2.80 Å and 1 Ag at 2.80 Å [cuboctahedron]", "Pd4": "11 Pd at 2.76 to 2.79 Å and 1 Pt at 2.77 Å [cuboctahedron]", "Pd6": "8 Pd at 2.76 to 2.80 Å, 2 Ag at 2.76 and 2.77 Å and 2 Pt at 2.77 Å [anticuboctahedron]", "Pd7": "10 Pd at 2.76 to 2.79 Å, 1 Pt at 2.79 Å and 1 Ag at 2.79 Å [cuboctahedron]", "Pt": "10 Pd (6 at 2.77 and 4 at 2.79 Å) and 2 Ag at 2.77 Å [anticuboctahedron]", "Ag": "10 Pd at 2.76 to 2.80 Å and 2 Pt at 2.77 Å [anticuboctahedron]"}, "lowest_mixture_of_other_formulas": [{"formula": "Pd6PtAg", "space_group": "Fm-3m", "share_of_atoms": 0.5, "formation_energy_eV_per_atom": -0.036, "structure_is_by_analogy": true}, {"formula": "Pd", "share_of_atoms": 0.5}], "energy_above_that_mixture_meV_per_atom": 25}, "notes_on_the_results": {"notes": ["DFT often gives a metal weak moments that the real one lacks, so this one's may not be real."]}, "run_times": {"relaxation_and_ground_state": ["The learned potential PET-MAD, first guess at the structure, which DFT may not use (16 atoms): 9 s on 4 vCPUs (AMD EPYC).", "r²SCAN single point, 2 runs (16 atoms): 62 s (180 k-points, light settings) and 66 s (48 k-points, spin-polarised) on 4 vCPUs (Intel Xeon).", "r²SCAN single point, 14 runs (16 atoms): from 11 s (180 k-points, spin-polarised, light settings) to 2.4 min (1,008 k-points, spin-polarised) on 16 vCPUs, summing to 11 min.", "r²SCAN relaxation, 2 runs (16 atoms): 94 s (180 k-points, spin-polarised, 4 steps) and 2.6 min (1,008 k-points, 5 steps) on 16 vCPUs (Intel Xeon).", "r²SCAN single point with band energies (16 atoms, 1,008 k-points, bands at 154 k-points, spin-polarised): 64 s on 16 vCPUs (AMD EPYC).", "r²SCAN single point with density of states (16 atoms, 108 k-points, 864-point k-mesh for the density of states, spin-polarised): 73 s on 16 vCPUs (Intel Xeon).", "r²SCAN+SOC single point with density of states (16 atoms, 108 k-points, 864-point k-mesh for the density of states): 80 s on 16 vCPUs (AMD EPYC).", "Together these used 5.1 vCPU-hours."]}}